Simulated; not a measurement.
{"formula": "La3YO6", "space_group": "Ia-3", "property": "point defect", "of": {"defect": "La vacancy"}, "method": {"name": "r²SCAN supercell at one k-point, searched from several starting structures in PBEsol, corrected for its size, and set against HSE06's band edges", "program": "VASP 6.6.1, with our DFT code for the band edges and the permittivity, and pydefect 0.10.1 for the correction"}, "notes": ["Only the nearest neighbours are listed, so longer bonds may be left out.", "The remaining notes are on the crystal's structure and ground state.", "The gap in r²SCAN is typically 20 to 30% too narrow, by our tests."], "caution": "Some of these results are doubtful; see the notes after them.", "structure": {"cell": {"a": 11.192}, "sites": [["La", "24d", 0.2815, 0, 0.25], ["Y", "8a", 0, 0, 0], ["O", "48e", 0.0954, 0.1343, 0.6266]], "relaxed_in": "r²SCAN", "starting_structure": "an ordered model of a disordered alloy, made by putting other elements into a structure from the Materials Project or the Crystallography Open Database and relaxing it with the learned potential PET-OMat"}, "values": {"stable_charges": null, "transition_levels": null, "formation_energy_with_fermi_level_at_valence_band_top_eV": null, "formation_energy_with_fermi_level_in_mid_gap_eV": null}, "ground_state": {"method": "r²SCAN", "program": "our DFT code", "energy_above_hull_meV_per_atom": 23, "magnetic_order": "none"}, "notes_on_the_results": {"notes": ["Charges from +3 to −3 were calculated, in a supercell of 80 atoms whose images lie 11.2 Å apart. There, at one mean-value k-point, away from Γ, VASP relaxed 55 defect structures with PBEsol, and then, with r²SCAN, the best at each charge that the defect held. A relaxation stops, often at its first step in the second functional, once it is predicted to gain under 4 meV more in the first or 8 meV in the second, and that gain is counted. One that runs out of steps may have up to 50 meV left. The size correction (after Kumagai and Oba) uses a static permittivity of 16.4.", "The band edges are HSE06's, by our DFT code, 4.5 eV apart. Aligned by the mean electrostatic potential, HSE06's valence-band top lies 0.69 eV below r²SCAN's, and its conduction-band bottom 0.33 eV above r²SCAN's, whose gap is 3.50 eV with the supercell's settings. Unless it is said below, a deep level stays put while those edges move, so its depth changes by that edge's shift.", "The defect's levels aren't settled, since at a charge of +2 a run didn't finish or didn't settle.", "The study goes on without counting those runs of the defect, so none of the numbers below is settled. As the Fermi level rises through the gap, the defect's charge goes from +2 to 0, then −2, then −3. (+2/0) isn't settled: at a charge of +1, a further electron may well be held like the one before it, but this method can't show by how much. Whatever that state's energy, the charges +2 and 0 cross 0.65 eV above the valence-band top and 3.88 eV below the conduction-band bottom. The charge of 0 may not be stable at all, since the state at a charge of +1 may lie lower. (0/−2) lies 1.39 eV above the valence-band top and 3.13 eV below the conduction-band bottom. It takes more than one electron at once (negative U), and there the charge −1 lies 0.26 eV higher. (−2/−3) lies 1.45 eV above the valence-band top and 3.07 eV below the conduction-band bottom: its hole traps itself on a single O (one with 2 La and 1 Y neighbours). That comes from the closed shell's own orbital, counted from the band edge, which avoids the self-interaction that spreads such a carrier. This level moves with that edge, so HSE06's shift is no part of its depth.", "At a charge of −3, its 6 nearest O (at first 2.41 to 2.46 Å away) move by 0.2 to 0.4 Å outwards. At a charge of 0, with one unpaired electron and 92% of the atoms' spin on two O, one O atom nearby moves 1.0 Å, and then has 1 O at 1.35 Å, while one other O atom moves 1.0 Å. At a charge of +2, with one unpaired electron and 52% of the atoms' spin on two O, one O atom nearby moves 3.0 Å, into the empty site, and then has 1 O at 1.42 Å, while one other O atom moves 1.9 Å towards the site, and 3 atoms have between them formed 2 O–O bonds of 1.43 Å. At a charge of −2 the defect has the trapped hole. 80% of its orbital is on one O. The O's bond to Y, of 2.23 Å, lengthens by 0.12 Å, and its 2 bonds to La, of 2.31 to 2.34 Å, lengthen by between 0.14 and 0.20 Å.", "Formation energy, not settled: 2.64 eV with the Fermi level in mid-gap (3.90 eV at the valence-band top and −4.14 eV at the conduction-band bottom), under the conditions of growth that favour the defect most, with a chemical potential, counted from the element at 0 K, of −7.56 eV for La, in equilibrium with O₂ gas at 1000 K and 1 bar and solid La₂O₃ from the Materials Project. Under the conditions that favour it least, it costs 7.56 eV more. Where the energy is below zero, the defect would form until it had moved the Fermi level. These energies put the crystal 23 meV per atom above its competing phases of other formulas, which is within the functional's error, so it is taken as level with them, which narrows the chemical potentials' range or fixes them.", "At a charge of 0 the defect can capture an electron from the conduction-band bottom, which frees 2.87 eV. Its luminescence isn't settled, since its levels aren't, so these numbers are only for information. The atoms then rearrange, by 13.2 amu^½ Å in mass-weighted distance, and give 1.50 eV to phonons, so the emission peaks at 1.37 eV. Of that relaxation, 0.35 eV is the correction for the cell's size, mostly for the ions' polarisation beyond it. The motion and its forces are only those within the cell. An atom moves by 1.5 Å or more, so that distance is too long if a like site lies nearer. By the forces that set off that motion, the phonons' mean energy is 82 meV, and so the Huang–Rhys factor is 18. That makes the band 0.82 eV wide at half its height in the cold, and 0.86 eV at 300 K. The two states' parabolas cross 0.31 eV up, which is the classical barrier to capture without light. Any error in HSE06's gap passes into these energies. This capture is at the level (0/−1), 1.65 eV above the valence-band top and 2.87 eV below the conduction-band bottom. That isn't among the levels above, since the state at a charge of −1 misses being stable by 0.26 eV where it comes nearest. In that state, one O atom nearby moves 2.3 Å, and then has 1 O at 1.51 Å.", "At a charge of +2 at least one starting structure didn't settle, or rearranged the whole cell, and is left out. At a charge of −1 or above, the vacancy's holes can bond the anions around it in many ways. So further starting structures brought those anions together, or moved one towards the empty site. The most promising new structures, if any, were also relaxed in r²SCAN, and count where it finds them clearly lower. A still lower one isn't ruled out. Much of the conduction-band bottom lies on La, whose 4f levels r²SCAN misplaces, so the defect's levels are less sure than usual.", "These further numbers aren't settled. A state at a charge of +1 isn't counted, since this method can't put a further, loosely held hole on the same footing as the trapped first one. If it is counted, then by r²SCAN's own states, at +3, +2, +1, 0, −1, −2 and −3, without the trapped one, (+2/+1) lies 0.54 eV above the valence-band top, and (+1/0) lies 0.75 eV above the valence-band top.", "The remaining notes are on the crystal's structure and ground state.", "Another structure of this formula, one built by analogy in space group R-3, lies 20 meV per atom below the crystal."], "on_the_method": {"known_error": "This sort of defect wasn't checked systematically, but donors' levels deeper than 0.1 eV were 0.4 eV from measured ones on average, and anion vacancies' 0.6 eV; formation energies were 0.5 eV off for Schottky and Frenkel pairs, nearly all in halides, and a like calculation of neutral oxygen vacancies was 0.8 eV off."}}, "run_times": {"this_property": ["Our DFT code, r²SCAN single point (40 atoms, 3×3×3 k-mesh): 16 s on 4 vCPUs (AMD EPYC).", "Our DFT code, HSE06 single point with band energies (40 atoms, 2×2×2 k-mesh, bands at 1 k-point): 2.9 min on 16 vCPUs (AMD EPYC).", "Our DFT code, r²SCAN single point with band energies (40 atoms, 3×3×3 k-mesh, bands at 4 k-points): 8 s on 16 vCPUs (AMD EPYC).", "Our DFT code, r²SCAN DFPT Γ-point phonons, permittivity and Born charges with their ground state (40 atoms, 3×3×3 k-mesh, further k-points of its own for the field's response): 2.1 min on 16 vCPUs (AMD EPYC).", "pydefect, finite-size charge corrections, 70 runs: 2 to 5 s each on 4 vCPUs, summing to 3.1 min.", "Its runs, timed or not, include those on the perfect crystal, and any on an element, but not those behind its hull of competing phases."]}}